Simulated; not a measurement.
{"formula": "BeZnSi2As4", "space_group": "I-4", "property": "Seebeck coefficient against doping and temperature", "of": {"carriers": "holes"}, "method": {"name": "Boltzmann equation at a constant relaxation time, on HSE06's bands with spin–orbit coupling, as our own script fitted them to its levels and r²SCAN's", "program": "The DFT code and BoltzTraP2 26.3.1"}, "notes": ["BoltzTraP2 interpolated the bands from 460 k-points that symmetry leaves distinct, and misses further points near the edges by about 2 meV.", "Each mass is that of one parabolic band with as many holes and the same conductivity or Seebeck coefficient.", "The values without an axis are for grains of all orientations side by side.", "While one sign of carrier conducts, the coefficient depends on how the relaxation time changes with energy, and not on its length. The second set of values has scattering in proportion to the density of states, which in doped crystals missed measurements by more, nearly always falling short, and sometimes had the wrong sign.", "Doping only moves the Fermi level in the static crystal's bands, which is crude at 10²¹ per cm³. Phonon drag and polarons are left out, and whether the crystal can be so doped or so heated isn't calculated.", "The remaining notes are on the crystal's structure and ground state.", "The gap in r²SCAN is typically 20 to 30% too narrow, by our tests."], "caution": "Some of these results are doubtful; see the notes after them.", "structure": {"cell": {"a": 5.464, "c": 10.814}, "sites": [["Be", "2a", 0, 0, 0], ["Zn", "2c", 0, 0.5, 0.25], ["Si", "2b", 0, 0, 0.5], ["Si", "2d", 0, 0.5, 0.75], ["As", "8g", 0.2374, 0.248, 0.8802]], "relaxed_in": "r²SCAN", "starting_structure": "a calculated one from the Open Quantum Materials Database"}, "values": {"net_doping_per_cm3": [1e+18, 1e+19, 1e+20, 1e+21], "seebeck_coefficient_microvolt_per_K": {"300 K": [457, 264, 112, 41], "600 K": [572, 376, 198, 80], "900 K": [645, 448, 260, 115]}, "seebeck_coefficient_with_scattering_by_density_of_states_microvolt_per_K": {"300 K": [383, 196, 58, 16], "600 K": [489, 294, 123, 34], "900 K": [555, 358, 175, 54]}, "seebeck_coefficient_by_axis_microvolt_per_K": {"a": {"300 K": [457, 264, 112, 41], "600 K": [572, 376, 198, 81], "900 K": [646, 448, 260, 115]}, "c": {"300 K": [457, 265, 113, 40], "600 K": [573, 377, 198, 79], "900 K": [645, 448, 260, 114]}}, "conductivity_over_relaxation_time_1e18_per_ohm_m_s": {"300 K": [0.065, 0.65, 6.1, 53], "600 K": [0.061, 0.6, 5.8, 53], "900 K": [0.057, 0.57, 5.6, 51]}, "conductivity_over_relaxation_time_by_axis_1e18_per_ohm_m_s": {"a": {"300 K": [0.065, 0.65, 6.0, 53], "600 K": [0.06, 0.6, 5.8, 52], "900 K": [0.057, 0.57, 5.6, 51]}, "c": {"300 K": [0.066, 0.65, 6.1, 54], "600 K": [0.061, 0.61, 5.9, 53], "900 K": [0.058, 0.58, 5.7, 52]}}, "undoped_seebeck_coefficient_microvolt_per_K": {"900 K": -103}, "undoped_seebeck_coefficient_with_scattering_by_density_of_states_microvolt_per_K": {"900 K": 47}, "undoped_seebeck_coefficient_by_axis_microvolt_per_K": {"a": {"900 K": -103}, "c": {"900 K": -102}}, "undoped_conductivity_over_relaxation_time_1e18_per_ohm_m_s": {"900 K": 0.00037}, "undoped_conductivity_over_relaxation_time_by_axis_1e18_per_ohm_m_s": {"a": {"900 K": 0.00037}, "c": {"900 K": 0.00037}}, "undoped_carriers_of_each_sign_per_cm3": {"900 K": 3000000000000000.0}, "fermi_level_below_the_valence_band_top_eV": {"300 K": [-0.06, 0.0, 0.1, 0.34], "600 K": [-0.2, -0.08, 0.07, 0.33], "900 K": [-0.36, -0.18, 0.02, 0.31]}, "conductivity_mass_in_electron_masses": {"300 K": [0.43, 0.43, 0.46, 0.53], "600 K": [0.46, 0.47, 0.48, 0.54], "900 K": [0.49, 0.49, 0.5, 0.55]}, "seebeck_mass_in_electron_masses": {"300 K": [0.75, 0.76, 0.9, 1.4], "600 K": [0.92, 0.93, 1.0, 1.4], "900 K": [1.1, 1.1, 1.1, 1.4]}, "highest_power_factor_over_relaxation_time_1e10_W_per_m_K2_s": {"300 K": 8.9, "600 K": 34, "900 K": 68}, "doping_at_that_power_factor_per_cm3": {"300 K": 1e+21, "600 K": 1e+21, "900 K": 1e+21}, "seebeck_coefficient_at_that_power_factor_microvolt_per_K": {"300 K": 41, "600 K": 80, "900 K": 115}, "with_a_coefficient_of_at_least_100_microvolt_per_K": {"highest_power_factor_over_relaxation_time_1e10_W_per_m_K2_s": {"300 K": 8.0, "600 K": 32}, "doping_at_that_power_factor_per_cm3": {"300 K": 1e+20, "600 K": 6e+20}, "seebeck_coefficient_at_that_power_factor_microvolt_per_K": {"300 K": 101, "600 K": 101}}, "gap_of_these_bands_eV": 1.65}, "ground_state": {"method": "r²SCAN", "program": "dft", "energy_above_hull_meV_per_atom": 10, "magnetic_order": "none"}, "notes_on_the_results": {"notes": ["The bands are r²SCAN's, corrected by a fit to HSE06's own levels at 46 k-points. Near the edges the fit misses a point that is left out of it by about 2 meV, on average.", "The bands have a gap of 1.65 eV, against a gap of 1.32 eV in r²SCAN with spin–orbit coupling.", "Within 0.3 eV of their top, the valence bands have maxima at Γ (one valley, shared by 2 bands).", "The undoped values hang on the gap, and the coefficient above all on the assumption that electrons and holes have the same relaxation time. At 900 K the two sets disagree even in its sign, so the bands alone don't settle it. At 900 K they hold only for a perfect crystal, since a real one's defects can outnumber so few carriers. At 900 K the coefficient can be tens of μV/K off, since the sums count no state over 18 kT from the Fermi level. At 300 and 600 K the gap is too wide for the sums to give them.", "The highest power factor is sought among the dopings of 10¹⁷ to 10²¹ per cm³ that give the coefficient the carriers' own sign, and leave the Fermi level within 0.5 eV of the gap. At 300, 600 and 900 K it is still rising at one of those limits. At 300 and 600 K its coefficient is under 100 μV/K in size, so the carriers' own conduction of heat would leave a poor thermoelectric."], "on_the_method": {"known_error": "In our only tests with gaps over 1 eV in r²SCAN, on three oxides and TiCoSb, whose gaps reach 2.2 eV, it fell short of all 14 measured coefficients, typically by a third."}}, "run_times": {"this_property": ["r²SCAN+SOC single point with band energies, 6 runs (8 atoms, 75 k-points): from 14 s (bands at 39 k-points) to 33 s (bands at 127 k-points) on 16 vCPUs (AMD EPYC), summing to 2.4 min.", "r²SCAN+SOC single point with band energies, 2 runs (8 atoms, 75 k-points): 19 s (bands at 8 k-points) and 23 s (bands at 2 k-points) on 4 vCPUs (AMD EPYC).", "Gaussian-process model of a hybrid's correction to the bands, 3 runs: 3 to 4 s each on 4 vCPUs (AMD EPYC), summing to 11 s.", "HSE06+SOC single point with band energies, 2 runs (8 atoms, 32 k-points, light settings): 3.5 min (bands at 21 k-points) and 5.7 min (bands at 17 k-points) on 16 vCPUs.", "BoltzTraP2, band interpolation and Boltzmann transport (8 atoms, 16 bands, 460 irreducible k-points): 36 s on 4 vCPUs (AMD EPYC).", "BoltzTraP2, band interpolation and search for valleys (8 atoms, 16 bands, 460 irreducible k-points): 37 s on 4 vCPUs (AMD EPYC).", "Together these used 3.2 vCPU-hours."]}}